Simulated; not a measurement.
{"formula": "Li2CaMg2Si2", "space_group": "R-3m", "property": "Bader charges", "method": {"name": "r²SCAN, with Bader's analysis of the density", "program": "our DFT code", "known_error": "In our tests on over 100 crystals, our DFT code's and VASP's mean charges of an element differed by 0.01 e in the median, and by about 0.3 e at most, in perchlorates, where our DFT code's match a calculation with all the electrons."}, "notes": ["A Bader charge is not an oxidation state: in a salt it's usually smaller, and in an alloy it also counts how the atoms share the space.", "Our own script averages the atoms' charges, and gives any maximum of the density on a bond between two like atoms of a non-metal or metalloid to those atoms."], "caution": "The crystal's structure or ground state is in some doubt; see the notes after the results.", "values": {"mean_charges_e": {"Li": 0.84, "Ca": 1.38, "Mg": 1.5, "Si": -3.03}, "mean_basin_volumes_Å3": {"Li": 3.7, "Ca": 15.7, "Mg": 7.4, "Si": 50.3}}, "structure": {"cell": {"a": 4.471, "c": 23.99}, "sites": [["Li", "6c", 0, 0, 0.4155], ["Ca", "3a", 0, 0, 0], ["Mg", "6c", 0, 0, 0.1333], ["Si", "6c", 0, 0, 0.249]], "relaxed_in": "r²SCAN", "starting_structure": "a calculated one, made by putting other elements into a structure from the Materials Project or the Crystallography Open Database and relaxing it with the learned potential PET-OMat"}, "ground_state": {"method": "r²SCAN", "program": "our DFT code", "energy_above_hull_meV_per_atom": 15, "magnetic_order": "none"}, "notes_on_the_results": {"notes": ["The remaining notes are on the crystal's structure and ground state.", "In r²SCAN, a gap as narrow as this crystal's is often half the real one, or less."]}, "run_times": {"this_property": ["Our DFT code, r²SCAN single point with Bader charges (7 atoms, 784 k-points): 13 s on 4 vCPUs (Intel Xeon)."]}}